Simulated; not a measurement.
{"formula": "Au2SeBr3", "space_group": "P-1", "property": "Bader charges", "method": {"name": "r²SCAN+rVV10, with Bader's analysis of the density", "program": "our DFT code", "known_error": "In our tests on over 100 crystals, our DFT code's and VASP's mean charges of an element differed by 0.01 e in the median, and by about 0.3 e at most, in perchlorates, where our DFT code's match a calculation with all the electrons."}, "notes": ["Sites are numbered by element in the order of the structure's list, and are given only where an element's atoms differ by 0.05 e or more.", "A Bader charge is not an oxidation state: in a salt it's usually smaller, and in an alloy it also counts how the atoms share the space.", "Our own script averages the atoms' charges, and gives any maximum of the density on a bond between two like atoms of a non-metal or metalloid to those atoms.", "The values leave out spin–orbit coupling."], "caution": "The crystal's structure or ground state is in some doubt; see the notes after the results.", "values": {"mean_charges_e": {"Au": 0.31, "Se": 0.17, "Br": -0.26}, "charges_of_unlike_sites_e": {"Au1": 0.19, "Au2": 0.42, "Br1": -0.15, "Br2": -0.26, "Br3": -0.37}, "mean_basin_volumes_Å3": {"Au": 23.0, "Se": 22.4, "Br": 32.8}}, "structure": {"cell": {"a": 6.236, "b": 6.872, "c": 8.994, "alpha": 88.01, "beta": 96.29, "gamma": 117.65}, "sites": [["Au", "2i", 0.1013, 0.1598, 0.1252], ["Au", "2i", 0.1197, 0.4923, 0.6969], ["Se", "2i", 0.1483, 0.6639, 0.9425], ["Br", "2i", 0.1176, 0.3376, 0.4407], ["Br", "2i", 0.3685, 0.3272, 0.8074], ["Br", "2i", 0.3622, 0.0041, 0.2413]], "relaxed_in": "r²SCAN+rVV10", "starting_structure": "a calculated one from the Alexandria database"}, "ground_state": {"method": "r²SCAN+rVV10", "program": "our DFT code", "energy_above_hull_meV_per_atom": 30, "magnetic_order": "none"}, "notes_on_the_results": {"notes": ["The remaining notes are on the crystal's structure and ground state.", "In r²SCAN+rVV10, a gap as narrow as this crystal's is often half the real one, or less."]}, "run_times": {"this_property": ["Our DFT code, r²SCAN+rVV10 single point with Bader charges (12 atoms, 120 k-points): 19 s on 16 vCPUs (AMD EPYC)."]}}